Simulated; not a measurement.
{"material": "amorphous Ti₆₄Ge₃₆ oxide", "family": "optical oxide films and glasses", "design": {"base": "Ge", "second": "Ti", "second_percent": 64, "third": null, "third_percent": 0, "fourth": null, "fourth_percent": 0}, "nominal_atomic_percent": {"Ge": 12.0, "O": 66.67, "Ti": 21.33}, "method": "One cell of this glass, which learned potentials quenched from the melt and DFT then relaxed. One cell's values scatter about the glass's. Springs kept the hot anions from pairing. So fast a quench leaves more disorder than a real glass has, and the composition may really crystallise or unmix. VASP then calculated the cells in r²SCAN+rVV10 at one k-point, without spin. A cell counts as relaxed if no force is over 0.15 eV/Å. A learned potential proposes how the ions follow a strain or a field, and directions in which it slides are pinned. That can leave one cell's modulus a fifth too high. The moduli are Voigt's averages, an upper bound. Neighbours are counted within 1.32 times the cation's usual distance to its three nearest anions, and their means are over the cations. The mean bond length averages each kind of bond's median. The formation energy is from the elements' crystals and molecules, whose runs had their own cutoff and k-meshes, with no correction. The electrons' responses are plain r²SCAN's. The spectrum is of independent electrons on a finer mesh, with the empty bands raised by HSE06's shift. Tauc's line is fitted where α is 30,000 to 200,000 per cm, and no gap is given where it ends well below the cells' lowest transitions. The index is at 633 nm, from ε∞ in a finite field, with that spectrum's dispersion.", "check_against_measurements": {"summary": "Against measurements on dense films and bulk glasses of oxides and oxynitrides, this method's mean error, and its root-mean-square error in a change, were: density 1% low and 5% (45 cases); Young's modulus 18% low and 21% (29 cases); index 1% high and 3% (34 cases); dielectric constant κ 3% low and 37% (76 cases); Tauc gap 13% low and 23% (31 cases, and 1 with no value). Over amorphous materials of all sorts, they were 1% high and 2% for 50 bond lengths, and 1% high and 13% for 53 coordination numbers. No formation energy or thermal conductivity was compared.", "properties": {"density": {"bar": "met", "least_change_taken_as_resolved": "12%"}, "Young's modulus": {"bar": "missed, with an error in a change of 21% (23% among films), against a bar of 11% and 64% for predicting no change", "least_change_taken_as_resolved": "26%"}, "refractive index": {"bar": "missed, with an error in a change of 4.1% among films, against a bar of 3.5% and 19% for predicting no change", "least_change_taken_as_resolved": "7%"}, "dielectric constant κ": {"bar": "missed, with an error in a change of 37% (45% among films), against a bar of 15% and 90% for predicting no change", "least_change_taken_as_resolved": "57%"}, "Tauc gap": {"bar": "missed, with an error in a change of 23%, against a bar of 9% and 39% for predicting no change", "least_change_taken_as_resolved": "26%"}, "mean bond length": {"bar": "missed, with an error in a change of 2.7% among films, against a bar of 2% and 22% for predicting no change", "least_change_taken_as_resolved": "4%"}, "mean coordination number": {"bar": "missed, with an error in a change of 13% (15% among films), against a bar of 10% and 69% for predicting no change", "least_change_taken_as_resolved": "17%"}}}, "atoms_in_the_cell": {"Ge": 12, "O": 66, "Ti": 21}, "density_g_per_cm3": 3.922, "youngs_modulus_gpa": 82.301, "mean_coordination": 4.758, "mean_bond_length_angstrom": 1.853, "formation_energy_ev_per_atom": -2.704, "static_dielectric_constant": 15.522, "refractive_index": 2.1, "tauc_gap_ev": 4.218, "bulk_modulus_gpa": 68.15, "shear_modulus_gpa": 31.685, "electronic_dielectric_constant": 4.206, "hse06_gap_between_levels_at_gamma_ev": 4.24, "failures": [], "structure_from_the_learned_potential": {"cubic_cell_side_angstrom": 10.721, "positions_angstrom": {"Ge": [[7.692, 9.835, 7.6], [2.404, 8.936, 5.575], [3.323, 5.933, 6.789], [8.594, 9.248, 1.883], [5.216, 9.042, 4.219], [5.003, 9.35, 8.917], [1.741, 10.463, 8.414], [6.388, 1.303, 3.804], [3.803, 7.486, 1.78], [6.425, 7.768, 0.302], [6.207, 6.598, 7.724], [3.127, 1.826, 4.316]], "O": [[7.712, 7.067, 10.083], [8.906, 3.81, 9.023], [7.304, 8.111, 1.839], [2.39, 4.532, 6.279], [7.555, 2.231, 10.608], [4.858, 1.923, 4.351], [5.343, 7.469, 8.96], [8.754, 6.652, 4.045], [10.085, 8.1, 5.765], [7.345, 4.609, 5.857], [3.503, 3.528, 8.603], [9.733, 5.388, 6.864], [0.763, 4.485, 2.045], [3.116, 0.948, 0.676], [6.428, 2.588, 7.843], [8.992, 3.393, 2.13], [9.744, 5.446, 0.136], [7.812, 1.879, 4.602], [6.381, 10.281, 3.877], [0.594, 3.396, 9.978], [5.074, 2.614, 10.5], [9.641, 9.042, 0.417], [4.007, 9.635, 5.338], [6.684, 5.022, 3.387], [2.717, 4.064, 0.512], [3.207, 9.159, 8.687], [1.323, 8.89, 4.191], [7.859, 0.22, 8.994], [2.485, 0.429, 3.436], [9.831, 1.209, 10.497], [0.566, 5.85, 4.648], [5.052, 5.892, 6.572], [8.01, 0.12, 1.671], [2.998, 6.25, 8.47], [1.049, 10.017, 1.668], [6.888, 4.774, 0.595], [2.962, 6.262, 2.64], [6.647, 2.129, 2.282], [4.229, 8.985, 2.695], [5.902, 7.503, 4.452], [9.002, 8.833, 8.287], [10.518, 1.414, 2.562], [2.777, 8.54, 0.782], [5.717, 9.315, 10.585], [9.617, 9.332, 3.309], [9.006, 2.322, 7.156], [8.291, 10.509, 6.143], [2.387, 1.343, 8.759], [6.05, 9.318, 7.416], [5.135, 6.755, 0.973], [0.217, 7.387, 2.191], [0.028, 0.603, 5.06], [6.955, 5.191, 8.485], [0.636, 3.175, 7.428], [1.338, 6.72, 10.576], [10.232, 3.298, 4.854], [2.669, 7.258, 5.888], [2.183, 3.126, 3.596], [5.025, 0.419, 8.959], [10.678, 0.54, 8.281], [4.481, 3.904, 2.404], [2.778, 1.705, 5.995], [7.566, 7.149, 6.722], [1.561, 9.832, 6.792], [0.886, 9.383, 9.612], [0.494, 7.208, 8.047]], "Ti": [[9.7, 10.341, 9.574], [9.549, 7.304, 7.176], [2.851, 10.339, 1.725], [0.304, 4.567, 5.946], [1.902, 7.554, 9.008], [10.521, 3.171, 3.026], [8.582, 1.777, 1.216], [2.802, 4.436, 2.328], [3.37, 2.585, 10.215], [2.435, 2.803, 7.387], [7.728, 3.774, 7.369], [0.692, 4.913, 0.25], [10.443, 7.341, 4.069], [6.285, 1.641, 9.358], [10.205, 2.505, 8.847], [8.067, 5.251, 10.121], [7.177, 6.124, 4.737], [0.384, 10.538, 3.53], [9.143, 1.312, 5.671], [0.698, 8.331, 0.835], [6.248, 3.948, 2.068]]}}, "structure_relaxed_by_dft": {"cubic_cell_side_angstrom": 10.748, "positions_angstrom": {"Ge": [[7.71, 9.849, 7.619], [2.415, 8.958, 5.594], [3.331, 5.95, 6.805], [8.607, 9.286, 1.906], [5.23, 9.062, 4.232], [5.014, 9.364, 8.933], [1.74, 10.472, 8.441], [6.418, 1.299, 3.801], [3.8, 7.499, 1.775], [6.446, 7.793, 0.318], [6.231, 6.618, 7.732], [3.16, 1.824, 4.34]], "O": [[7.735, 7.093, 10.114], [8.926, 3.818, 9.035], [7.32, 8.137, 1.861], [2.37, 4.551, 6.328], [7.547, 2.241, 10.62], [4.897, 1.936, 4.364], [5.352, 7.487, 8.967], [8.791, 6.701, 4.078], [10.138, 8.142, 5.799], [7.395, 4.633, 5.871], [3.47, 3.545, 8.641], [9.78, 5.4, 6.901], [0.755, 4.466, 2.045], [3.114, 0.94, 0.672], [6.436, 2.616, 7.871], [8.997, 3.388, 2.111], [9.762, 5.433, 0.144], [7.854, 1.862, 4.605], [6.402, 10.3, 3.87], [0.582, 3.412, 9.975], [5.069, 2.616, 10.509], [9.655, 9.074, 0.435], [4.021, 9.658, 5.36], [6.744, 5.046, 3.399], [2.703, 4.043, 0.524], [3.202, 9.18, 8.732], [1.325, 8.922, 4.205], [7.886, 0.224, 9.004], [2.507, 0.435, 3.441], [9.831, 1.209, 10.513], [0.582, 5.867, 4.646], [5.065, 5.883, 6.593], [8.021, 0.136, 1.687], [2.998, 6.277, 8.489], [1.049, 10.038, 1.684], [6.9, 4.794, 0.582], [2.941, 6.264, 2.615], [6.658, 2.149, 2.286], [4.229, 8.987, 2.711], [5.934, 7.526, 4.481], [9.028, 8.853, 8.315], [10.565, 1.424, 2.572], [2.765, 8.559, 0.778], [5.746, 9.343, 10.6], [9.641, 9.392, 3.33], [9.012, 2.309, 7.173], [8.33, 10.498, 6.15], [2.375, 1.339, 8.782], [6.066, 9.333, 7.422], [5.147, 6.775, 0.975], [0.203, 7.416, 2.218], [0.035, 0.624, 5.075], [6.995, 5.213, 8.496], [0.615, 3.154, 7.419], [1.314, 6.735, 10.611], [10.265, 3.333, 4.854], [2.682, 7.266, 5.878], [2.242, 3.148, 3.628], [5.034, 0.415, 8.949], [10.7, 0.525, 8.308], [4.522, 3.948, 2.38], [2.809, 1.709, 6.022], [7.6, 7.169, 6.727], [1.575, 9.866, 6.807], [0.867, 9.407, 9.651], [0.507, 7.26, 8.072]], "Ti": [[9.722, 10.356, 9.599], [9.593, 7.322, 7.199], [2.851, 10.364, 1.731], [0.313, 4.59, 5.954], [1.917, 7.571, 9.058], [10.521, 3.18, 3.026], [8.584, 1.783, 1.193], [2.821, 4.428, 2.337], [3.358, 2.584, 10.233], [2.418, 2.792, 7.417], [7.747, 3.78, 7.386], [0.692, 4.916, 0.252], [10.494, 7.37, 4.1], [6.274, 1.649, 9.379], [10.215, 2.503, 8.853], [8.086, 5.275, 10.145], [7.219, 6.158, 4.758], [0.389, 10.572, 3.543], [9.168, 1.28, 5.697], [0.682, 8.356, 0.853], [6.292, 3.979, 2.078]]}}, "run_times": ["melt and quench on the learned potential PET-MAD-S 1.6 (with VASP's single points, to correct its pressure), 6 runs (99 to 102 atoms): 3,478 to 10,028 s each on 4 vCPUs (AMD EPYC, Intel Xeon).", "r²SCAN+rVV10 relaxation in VASP, 6 runs (99 to 102 atoms): 699 to 3,529 s each on 16 vCPUs (AMD EPYC).", "r²SCAN response to a field in VASP, 4 runs (99 to 102 atoms): 1,085 to 2,221 s each on 16 vCPUs (AMD EPYC).", "r²SCAN+rVV10 force constants in VASP, 4 runs (99 to 102 atoms): 646 to 1,833 s each on 16 vCPUs (AMD EPYC, Intel Xeon).", "r²SCAN+rVV10 elastic constants in VASP, 6 runs (99 to 102 atoms): 1,377 to 3,507 s each on 16 vCPUs (AMD EPYC, Intel Xeon).", "HSE06 levels in VASP, 4 runs (99 to 102 atoms): 189 to 385 s each on 16 vCPUs (AMD EPYC).", "r²SCAN optical spectrum in VASP, 4 runs (99 to 102 atoms): 520 to 898 s each on 16 vCPUs (AMD EPYC, Intel Xeon)."]}